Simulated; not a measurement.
{"formula": "Sc11Ag4In9", "space_group": "Cmmm", "property": "magnetic ground state among collinear orders", "method": {"name": "r²SCAN", "program": "dft", "known_error": "On metals with no moment on V to Ni or in an f shell in our tests, it told rightly whether a magnet has a net moment or is an antiferromagnet in 4 of 7, gave moments to 7 of 18 that have no magnetic order, and made weak magnets' moments several times too large. Its competing phases and elements may have used any of our builds. Put on one zero, their energies agreed within 0.13 meV per atom in nine of ten, but about one magnetic run in fifty ended in another state."}, "notes": ["The moments are spins alone, and a site's is that within a sphere whose radius is about 0.4 of its atom's shortest bond.", "A label such as Sc1 counts that element's sites, in the structure's order.", "r²SCAN can give a metal moments that are too large, or that the real one lacks, and can choose the wrong order."], "caution": "Some of these results are doubtful; see the notes after them.", "values": {"magnetic_order": "ferrimagnetic", "kind_of_order_is_decided_in_this_method": false, "net_moment_μB_per_formula_unit": 0.37, "magnetisation_T": 0.008, "site_moments_μB": {"Sc1": [-0.01, -0.23], "Sc2": 0.0, "Sc3": [0.43, 0.08], "Sc5": [0.06, -0.06]}, "spin_polarisation_at_fermi_level_percent": -3, "list_of_orders": [{"order": "the ground state's order (spins opposed in all of the Sc1–Sc3 pairs at 4.84 Å, none of the Sc3–Sc3 pairs at 6.79 Å and none at 8.05 Å)", "energy_meV_per_magnetic_atom": -5.9}, {"order": "spins opposed in all of the Sc3–Sc3 pairs at 6.79 Å and none at 8.05 Å", "energy_meV_per_magnetic_atom": -2.3}, {"order": "spins opposed in none of the Sc3–Sc3 pairs at 6.79 Å and all at 8.05 Å", "energy_meV_per_magnetic_atom": -0.3}, {"order": "parallel spins", "energy_meV_per_magnetic_atom": 0}]}, "structure": {"cell": {"a": 14.132, "b": 21.276, "c": 3.446}, "sites": [["Sc", "2a", 0, 0, 0], ["Sc", "4g", 0.3017, 0, 0], ["Sc", "4i", 0, 0.1595, 0], ["Sc", "4i", 0, 0.3683, 0], ["Sc", "8p", 0.2355, 0.1753, 0], ["Ag", "8q", 0.1525, 0.3992, 0.5], ["In", "2c", 0.5, 0, 0.5], ["In", "8q", 0.107, 0.2619, 0.5], ["In", "8q", 0.1411, 0.0737, 0.5]], "relaxed_in": "r²SCAN", "starting_structure": "a calculated one from the Alexandria database"}, "ground_state": {"method": "r²SCAN", "program": "dft", "energy_above_hull_meV_per_atom": 23}, "notes_on_the_results": {"notes": ["By their coarse meshes of k-points, the list's energies can be several meV off.", "The polarisation is averaged over about 0.1 eV, and is negative since it favours the minority spin.", "The magnetic order is undecided, since the lowest states are too close to rank with confidence. One of them has opposed spins and no net moment, and the values are for another. Spins are opposed in all of the Sc1–Sc3 pairs at 4.84 Å and in none of the Sc3–Sc3 pairs at 6.79 Å.", "This is the lowest state found from 15 collinear starts. The list's distances and energies, per magnetic atom, are from rougher runs with fewer k-points, on the structure relaxed from parallel spins. With the full k-points, and relaxed only where that promised a gain, this state lies 0.9 meV per magnetic atom below parallel spins. Relaxing this order promised next to no gain, so its structure is the one to which the parallel start relaxed. The list leaves out further states, from −0.1 up. The atoms that count as magnetic here are 14% of the Sc."]}}